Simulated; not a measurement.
{"formula": "LaCrAsO", "space_group": "P4/nmm", "property": "optical response and colour of a metal", "method": {"name": "r²SCAN", "program": "dft", "known_error": "In our tests on 21 metals, its reflectance near 633 nm missed the measured one by 4 percentage points in the median, but by 19 to 28 in copper, TiN and AuAl₂, and in an earlier test by 38 in VN."}, "notes": ["The spectrum is that of independent particles, without local fields or spin–orbit coupling. The free electrons' damping isn't calculated, but taken as 0.1 eV. The transitions between bands are smeared by 0.1 eV, and their lifetimes, which would smooth peaks and dips, are left out.", "A reflectance is a flat surface's at normal incidence, and the colour is that of its mirror reflection in daylight. They and ε are means over polarisations. The film is free-standing and has that mean ε, and the sunlight is AM1.5G. The sphere is far smaller than the wavelength, and a value for a range is a mean over photon energy.", "These are the figures of the magnetic order that is given, and can change much with that order. The plasma energy and colour can be far off if the moments are false. r²SCAN misplaces the f levels of La, so the transitions from or to them are unreliable.", "The lowest plasmon is taken as the first energy at which ε₁ rises through zero with an ε₂ under 2, or under 5 if that zero is sharp. The strongest peak of energy loss can lie far higher. Over 8 eV ε₁ often grazes zero, so the plasmon can be many eV wide, and another zero could have counted. Its energy hasn't been tested against measurement.", "The remaining notes are on the crystal's structure and ground state.", "r²SCAN can give a metal moments that are too large, or that the real one lacks, and can choose the wrong order."], "structure": {"origin_choice": 2, "cell": {"a": 4.074, "c": 9.11}, "sites": [["La", "2c", 0.25, 0.25, 0.3658], ["Cr", "2a", 0.75, 0.25, 0], ["As", "2c", 0.25, 0.25, 0.8347], ["O", "2b", 0.75, 0.25, 0.5]], "relaxed_in": "r²SCAN", "starting_structure": "a measured one from the Crystallography Open Database"}, "values": {"unscreened_plasma_energy_of_free_electrons_eV": 2.4, "least_unscreened_plasma_energy_over_polarisations_eV": 0.34, "polarisation_of_plasmon_and_onset": "across c", "lowest_plasmon_eV": 14.47, "interband_onset_eV": null, "reflectance_percent": {"450 nm": 27, "550 nm": 25, "633 nm": 28, "650 nm": 28}, "permittivity_at_633_nm": {"ε1": 7.4, "ε2": 4.9}, "interband_ε2": {"0.5 eV": 11, "0.75 eV": 17, "1 eV": 3.8, "1.25 eV": 2.3, "1.5 eV": 1.8, "2 eV": 4.9, "3 eV": 8.1, "5 eV": 6.1}, "colour_CIELAB": {"L*": 58, "a*": 2, "b*": -3, "C*": 4}, "sunlight_absorbed_by_an_opaque_piece_percent": 67, "daylight_through_a_10_nm_film_percent": 62, "width_of_hyperbolic_range_eV": 0.3, "absorption_of_a_small_sphere_in_water_um2_per_um3": {"400 to 700 nm": 8.9, "700 to 1350 nm": 11}, "mean_interband_ε2_from_800_to_2500_nm": 7.2}, "ground_state": {"method": "r²SCAN", "program": "dft", "energy_above_hull_meV_per_atom": 0, "magnetic_order": "antiferromagnetic"}, "notes_on_the_results": {"notes": ["The free electrons' plasma energy is 2.40 eV (2.9 across c and 0.3 along c). The plasmon is given for light polarised across c, where the crystal conducts best. That polarisation's ε₁ first rises through zero at 1.40 eV, but with an ε₂ of 2.9 that is too damped to count as a plasmon. With such a loss a zero counts only if its width is under a fifth of its energy, and this one's is 0.60 eV. The lowest zero that is sharp, or has little loss, is the plasmon at 14.47 eV.", "Up to 8 eV, the mean ε₂ of the transitions between bands has local peaks of 9.0 at 3.1 eV and 7.2 at 6.6 eV. For light polarised across c, the ε₂ of the transitions between bands is already over 1 at 0.3 eV, the lowest energy that is looked at, so no onset is given. A clear window, in which it stays under 1 just above the plasmon, is looked for only where the plasmon lies under 5 eV.", "At 633 nm, depending on the polarisation, it reflects 29% across c and 26% along c, a contrast of 3 points.", "Between 0.5 and 5 eV, a small sphere of it in water absorbs with its most prominent peak at 1.19 eV, where its cross-section for each volume is 32 μm² per μm³ and ε is −3.4 + 2.7i for the polarisation that absorbs most. By 5 eV that cross-section has risen further, to 42. The sphere's plasmon needs ε₁ near −3.5 and a small ε₂.", "From 0.90 eV to 1.20 eV the crystal is hyperbolic: ε₁ is negative for one polarisation and positive for another, and in both larger in size than ε₂. The loss matters least at 1.08 eV, where ε is −8.7 + 3.1i across c and 9.2 + 0.25i along c. Its lower end is set by the negative ε₁, where ε is −18 + 19i across c. Its upper end is set by the negative ε₁, where ε is −2.7 + 2.8i across c."]}, "run_times": {"this_property": ["r²SCAN single point with independent-particle optics (16 atoms, 288 k-points, 156 empty bands, spin-polarised): 55 min on 16 vCPUs (AMD EPYC)."]}}